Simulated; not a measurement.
{"material": "amorphous La₀.₆Zr₀.₄O₁.₇ on AlGaAs₂", "family": "amorphous insulators on silicon, germanium and other cubic channels", "design": {"channel": "AlGaAs2", "host": "La", "guest": "Zr", "share": 0.4, "nitrogen": 0}, "what": "one cell of amorphous La₀.₆Zr₀.₄O₁.₇", "formula": "La22Zr15O63", "method": "Quenched from the melt with the learned potential PET-MAD, which also gave the vibrations, and relaxed with its cell in r²SCAN (our DFT code). The gap with vibrations is from one snapshot, so its difference from the gap at rest is noisy. A gap is at Γ. It passes over one filled level for every 20 anions, and up to as many empty ones that are spread over fewer than ten atoms. The optical permittivity is from r²SCAN in VASP.", "check_against_measurements": {"summary": "This method failed its check, against internal photoemission from one group on 12 channels and photoemission from seven groups on silicon. Between channels, a change in the insulator's conduction edge over the channel's valence edge was 0.68 eV off (root mean square), where 0.5 was allowed and predicting no change gives 0.70. A change of insulator was 0.69 eV off for electrons, against 0.64, and 0.87 for holes, against 0.92. Without silica, both were about twice as far off as predicting no change. Against internal photoemission, the conduction edges of insulators other than silica lay 0.5 eV too low on silicon, on average, and 0.5 eV too high on germanium. Barriers for holes were 0.7 eV too high on average, and Al₂O₃'s and HfO₂'s on silicon 0.9 to 2.3 eV too high. Nine of the alloy channels weren't compared, SiGe among them. The channel's gap, which the barrier for electrons subtracts, is unchecked, as are the density, the permittivity and the bonds.", "properties": {}}, "caveats": ["By our own rule, a cell is partly crystallised if its cations' strongest Bragg peak is over half a perfect crystal's. Glassy ones have 0.15 to 0.4 of it, and some lie between.", "The hybrid's gaps of these glasses can miss those of real films by about 2 eV either way. Silica's is 9.9 eV against a measured 8.9 (Afanas'ev and Stesmans, 2000)."], "quench_ps": 13.8, "partly_crystallised": false, "density_g_cm3": 5.628, "optical_permittivity_zz": 4.161, "gap_ev": {"r2scan": 4.139, "hse06": 5.177, "dielectric_dependent_pbe0": 5.841, "dielectric_dependent_pbe0_with_vibrations": 5.608}, "cations": {"La": {"anions_around": 6.818, "median_bond_angstrom": 2.491}, "Zr": {"anions_around": 6.067, "median_bond_angstrom": 2.107}}, "largest_force_left_ev_angstrom": 0.023, "structure_from_learned_potential": {"lattice_angstrom": [[11.706, 0.0, 0.0], [0.0, 11.706, 0.0], [0.0, 0.0, 11.706]], "sites_fractional": [["La", 0.2542, 0.3803, 0.9545], ["O", 0.2428, 0.7379, 0.1985], ["O", 0.7048, 0.3328, 0.9624], ["Zr", 0.8104, 0.4631, 0.5799], ["La", 0.1188, 0.6318, 0.4186], ["Zr", 0.1911, 0.3309, 0.3052], ["Zr", 0.3363, 0.8524, 0.3366], ["La", 0.3531, 0.0866, 0.1282], ["O", 0.2063, 0.1975, 0.1977], ["O", 0.9592, 0.9349, 0.2759], ["O", 0.6867, 0.6186, 0.1858], ["La", 0.2459, 0.6355, 0.7905], ["O", 0.4724, 0.394, 0.8834], ["O", 0.8401, 0.1696, 0.6164], ["O", 0.4333, 0.8985, 0.0875], ["Zr", 0.9951, 0.7149, 0.6708], ["La", 0.6178, 0.8069, 0.1855], ["O", 0.232, 0.4364, 0.7662], ["La", 0.0475, 0.5599, 0.0822], ["Zr", 0.7592, 0.7496, 0.5563], ["O", 0.1587, 0.7065, 0.6083], ["O", 0.2215, 0.2157, 0.4577], ["O", 0.0595, 0.3997, 0.9697], ["O", 0.4804, 0.9394, 0.7462], ["Zr", 0.3911, 0.1741, 0.4607], ["La", 0.4066, 0.133, 0.7591], ["O", 0.1983, 0.4623, 0.1958], ["O", 0.2307, 0.0462, 0.769], ["Zr", 0.8786, 0.2975, 0.268], ["La", 0.2795, 0.4259, 0.5732], ["La", 0.9025, 0.4309, 0.8547], ["O", 0.4192, 0.55, 0.6486], ["Zr", 0.6829, 0.114, 0.2257], ["O", 0.0245, 0.7897, 0.038], ["La", 0.12, 0.0613, 0.3315], ["La", 0.3796, 0.5581, 0.2219], ["O", 0.5301, 0.4939, 0.3481], ["La", 0.5549, 0.419, 0.7089], ["O", 0.9167, 0.6174, 0.5412], ["O", 0.5357, 0.1885, 0.1528], ["La", 0.4935, 0.6433, 0.4854], ["O", 0.3608, 0.2046, 0.9665], ["O", 0.6821, 0.01, 0.0829], ["O", 0.7376, 0.4917, 0.7388], ["O", 0.7159, 0.9457, 0.5427], ["Zr", 0.5387, 0.341, 0.28], ["La", 0.6438, 0.551, 0.0144], ["O", 0.3436, 0.0262, 0.3298], ["O", 0.8363, 0.1697, 0.1518], ["O", 0.4126, 0.2824, 0.6006], ["O", 0.003, 0.6742, 0.2582], ["O", 0.913, 0.8513, 0.527], ["Zr", 0.5417, 0.2765, 0.9901], ["O", 0.0457, 0.8714, 0.7447], ["O", 0.764, 0.9537, 0.8537], ["Zr", 0.6979, 0.1813, 0.5205], ["La", 0.5821, 0.9247, 0.9169], ["O", 0.7617, 0.7724, 0.3728], ["O", 0.3069, 0.5876, 0.4166], ["O", 0.5017, 0.4113, 0.1215], ["O", 0.3983, 0.8401, 0.4957], ["O", 0.3676, 0.3229, 0.3355], ["O", 0.6745, 0.7567, 0.9857], ["O", 0.5757, 0.1356, 0.8933], ["O", 0.7011, 0.5883, 0.5059], ["O", 0.1247, 0.4286, 0.4451], ["La", 0.0119, 0.2554, 0.5389], ["O", 0.4637, 0.6627, 0.0594], ["La", 0.7984, 0.1291, 0.9573], ["La", 0.8824, 0.99, 0.6906], ["O", 0.1768, 0.9564, 0.1321], ["La", 0.8147, 0.579, 0.3178], ["O", 0.9184, 0.443, 0.1985], ["La", 0.1974, 0.9336, 0.606], ["O", 0.5796, 0.1083, 0.6162], ["O", 0.8648, 0.3809, 0.4314], ["O", 0.4641, 0.7423, 0.2954], ["Zr", 0.3281, 0.7622, 0.0438], ["O", 0.8506, 0.5766, 0.9781], ["O", 0.2458, 0.592, 0.9861], ["Zr", 0.0732, 0.827, 0.1959], ["O", 0.1687, 0.8517, 0.3794], ["O", 0.0292, 0.2405, 0.3329], ["O", 0.372, 0.0448, 0.5695], ["O", 0.6698, 0.9615, 0.304], ["O", 0.8008, 0.1219, 0.3803], ["O", 0.5944, 0.7728, 0.6047], ["O", 0.828, 0.7603, 0.7179], ["La", 0.1218, 0.9679, 0.912], ["O", 0.5557, 0.1848, 0.3864], ["O", 0.0583, 0.0526, 0.5323], ["La", 0.8566, 0.7662, 0.9189], ["O", 0.9467, 0.3976, 0.6637], ["O", 0.0268, 0.6245, 0.8077], ["O", 0.2727, 0.8131, 0.8926], ["Zr", 0.5311, 0.9359, 0.5882], ["O", 0.9664, 0.078, 0.8711], ["O", 0.7048, 0.309, 0.2682], ["Zr", 0.8253, 0.9368, 0.3926], ["O", 0.6729, 0.3444, 0.5635]]}, "structure_after_r2scan": {"lattice_angstrom": [[11.459, -0.086, 0.111], [-0.086, 11.887, -0.213], [0.111, -0.213, 11.771]], "sites_fractional": [["La", 0.2591, 0.3885, 0.9541], ["O", 0.237, 0.7344, 0.1985], ["O", 0.7196, 0.319, 0.9589], ["Zr", 0.8159, 0.4638, 0.5934], ["La", 0.1113, 0.6193, 0.4063], ["Zr", 0.1959, 0.3304, 0.3068], ["Zr", 0.3443, 0.8631, 0.3113], ["La", 0.3566, 0.087, 0.1227], ["O", 0.2162, 0.1975, 0.1986], ["O", 0.955, 0.9342, 0.281], ["O", 0.6889, 0.6215, 0.1696], ["La", 0.2354, 0.6387, 0.7859], ["O", 0.4941, 0.3989, 0.8829], ["O", 0.8358, 0.1658, 0.6237], ["O", 0.4169, 0.8886, 0.1306], ["Zr", 0.9942, 0.7197, 0.6549], ["La", 0.6161, 0.8022, 0.1757], ["O", 0.2383, 0.4395, 0.7703], ["La", 0.0384, 0.5536, 0.0951], ["Zr", 0.7481, 0.7463, 0.5611], ["O", 0.16, 0.7079, 0.5943], ["O", 0.2281, 0.2196, 0.4588], ["O", 0.0603, 0.3975, 0.9735], ["O", 0.4867, 0.9565, 0.7356], ["Zr", 0.4033, 0.177, 0.463], ["La", 0.4085, 0.139, 0.7563], ["O", 0.2009, 0.4583, 0.1976], ["O", 0.2372, 0.0427, 0.7755], ["Zr", 0.8786, 0.2946, 0.2813], ["La", 0.2764, 0.426, 0.5703], ["La", 0.8978, 0.4089, 0.8624], ["O", 0.4022, 0.5697, 0.6479], ["Zr", 0.6746, 0.0997, 0.2343], ["O", 0.024, 0.7916, 0.0379], ["La", 0.1262, 0.0624, 0.3322], ["La", 0.3842, 0.5578, 0.2202], ["O", 0.5441, 0.5062, 0.3396], ["La", 0.5474, 0.4466, 0.7037], ["O", 0.9179, 0.6056, 0.536], ["O", 0.5466, 0.1951, 0.149], ["La", 0.4787, 0.6557, 0.4826], ["O", 0.3671, 0.2141, 0.9639], ["O", 0.6706, 0.9964, 0.0899], ["O", 0.7434, 0.4964, 0.752], ["O", 0.7189, 0.94, 0.5496], ["Zr", 0.543, 0.3462, 0.2735], ["La", 0.6419, 0.5492, 0.9993], ["O", 0.356, 0.0393, 0.3249], ["O", 0.8208, 0.1733, 0.1622], ["O", 0.4148, 0.2908, 0.6035], ["O", 0.9995, 0.681, 0.2572], ["O", 0.9145, 0.8409, 0.5265], ["Zr", 0.5473, 0.2748, 0.9866], ["O", 0.0476, 0.8728, 0.7411], ["O", 0.7672, 0.9466, 0.8558], ["Zr", 0.7101, 0.1985, 0.5165], ["La", 0.5841, 0.9133, 0.9002], ["O", 0.7496, 0.7627, 0.3809], ["O", 0.3044, 0.5743, 0.4129], ["O", 0.503, 0.4104, 0.1162], ["O", 0.4025, 0.8538, 0.4783], ["O", 0.374, 0.3335, 0.3431], ["O", 0.673, 0.7487, 0.969], ["O", 0.5789, 0.1253, 0.8995], ["O", 0.688, 0.5829, 0.5282], ["O", 0.1192, 0.4243, 0.4468], ["La", 0.0164, 0.2497, 0.5447], ["O", 0.4657, 0.6641, 0.0547], ["La", 0.7953, 0.1193, 0.9679], ["La", 0.8847, 0.9897, 0.6905], ["O", 0.1771, 0.9591, 0.1363], ["La", 0.7683, 0.5585, 0.3213], ["O", 0.9326, 0.4431, 0.2329], ["La", 0.2003, 0.9317, 0.5969], ["O", 0.5694, 0.1153, 0.5756], ["O", 0.8541, 0.3415, 0.4566], ["O", 0.4631, 0.7357, 0.2943], ["Zr", 0.3224, 0.752, 0.0431], ["O", 0.8583, 0.5651, 0.9802], ["O", 0.241, 0.5966, 0.9865], ["Zr", 0.0695, 0.8274, 0.1982], ["O", 0.1769, 0.8657, 0.3714], ["O", 0.0335, 0.2369, 0.3344], ["O", 0.3626, 0.0525, 0.5673], ["O", 0.6606, 0.9516, 0.3127], ["O", 0.7972, 0.1168, 0.3782], ["O", 0.5826, 0.7798, 0.6089], ["O", 0.8239, 0.7574, 0.7151], ["La", 0.1227, 0.9678, 0.9098], ["O", 0.5685, 0.1988, 0.3719], ["O", 0.0579, 0.0513, 0.5375], ["La", 0.8659, 0.7502, 0.9107], ["O", 0.9503, 0.3945, 0.6708], ["O", 0.025, 0.6376, 0.7934], ["O", 0.2881, 0.813, 0.8942], ["Zr", 0.5296, 0.9421, 0.5749], ["O", 0.9672, 0.0805, 0.8738], ["O", 0.7149, 0.3584, 0.2757], ["Zr", 0.819, 0.9254, 0.3969], ["O", 0.67, 0.3512, 0.5827]]}, "run_times": ["r²SCAN and HSE06 on the channel's crystal in our DFT code (8 atoms): 41 s on 16 vCPUs (AMD EPYC).", "melt, quench and vibrations of the glass with PET-MAD, 6 runs (100 atoms): 2,197 to 2,716 s each on 4 vCPUs (AMD EPYC).", "r²SCAN relaxation of the glass in our DFT code, 6 runs (100 atoms): 167 to 1,066 s each on 16 vCPUs (AMD EPYC, Intel Xeon).", "levels of the glass in our DFT code, once with HSE06 and twice with dielectric-dependent PBE0, 6 runs (100 atoms): 274 to 711 s each on 16 vCPUs (AMD EPYC, Intel Xeon).", "melt and quench of the insulator on the channel with PET-MAD, 10 runs (216 atoms): 861 to 2,227 s each on 16 vCPUs (AMD EPYC, Intel Xeon).", "r²SCAN relaxation of the stack in our DFT code, 10 runs (216 atoms): 243 to 708 s each on 16 vCPUs (Intel Xeon)."]}